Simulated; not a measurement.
{"material": "amorphous Si₈₅P₁₅ oxide", "nominal_atomic_percent": {"O": 67.48, "P": 4.88, "Si": 27.64}, "how_its_cells_were_made": "The learned potential PET-MAD-S 1.6 cooled 6 melts of about 100 atoms (starting temperature 4200 to 4500 K) at 92 to 99 K/ps, with its pressure corrected to DFT's, to 45% of their starting temperature, and then to 300 K in a few ps. VASP, in r²SCAN+rVV10 without spin, then relaxed each glass's atoms and volume at 0 K. Springs kept the hot anions from pairing. So fast a quench leaves more disorder than a real glass has, and the composition may really crystallise or unmix.", "cell": "Number 5 of 6. One cell's values scatter about the glass's.", "atoms_in_the_cell": {"O": 66, "P": 4, "Si": 28}, "structure": {"method": "A learned potential's quench, last relaxed in r²SCAN+rVV10 by our DFT code.", "cubic_cell_side_angstrom": 11.729, "positions_angstrom": {"O": [[11.65, 11.57, 5.73], [5.1, 7.16, 8.3], [2.08, 6.5, 11.72], [4.99, 10.17, 1.33], [10.41, 9.85, 8.01], [10.0, 11.12, 0.37], [0.09, 0.98, 8.12], [3.76, 7.2, 4.86], [6.56, 0.76, 5.79], [3.88, 2.38, 4.79], [1.4, 3.89, 7.65], [0.87, 11.56, 0.75], [0.54, 7.73, 1.88], [6.27, 7.07, 4.73], [8.62, 4.35, 7.56], [8.17, 9.19, 0.02], [1.17, 1.99, 1.73], [0.32, 3.96, 3.17], [6.18, 5.14, 8.85], [2.68, 8.95, 0.84], [11.51, 5.95, 10.7], [11.27, 1.31, 10.71], [5.94, 11.53, 3.43], [11.66, 2.8, 5.87], [0.01, 5.37, 5.84], [6.09, 9.78, 5.39], [1.82, 6.32, 8.29], [4.12, 11.56, 5.25], [11.0, 8.83, 4.16], [9.37, 9.31, 2.25], [2.87, 11.41, 2.06], [9.33, 6.24, 5.87], [1.79, 4.42, 10.03], [0.21, 11.21, 3.05], [8.4, 8.65, 4.69], [2.76, 3.69, 2.63], [9.47, 0.22, 9.27], [7.66, 2.08, 7.89], [2.26, 4.3, 5.21], [1.08, 4.24, 0.79], [9.75, 4.05, 4.55], [8.03, 3.55, 9.96], [2.19, 0.91, 6.49], [1.46, 7.71, 4.29], [8.37, 11.3, 7.07], [3.64, 4.59, 8.48], [6.53, 9.0, 2.94], [10.02, 2.7, 8.66], [8.09, 9.66, 9.17], [10.81, 6.36, 3.61], [2.94, 6.91, 2.45], [9.66, 7.75, 10.24], [7.0, 7.49, 10.23], [0.27, 8.17, 9.19], [1.95, 0.97, 3.86], [7.57, 11.09, 1.52], [3.37, 9.18, 3.35], [9.59, 10.98, 4.28], [10.38, 6.17, 8.32], [9.1, 1.84, 5.82], [0.05, 10.51, 10.23], [7.85, 6.91, 7.86], [5.0, 5.38, 6.4], [4.59, 4.89, 3.98], [1.18, 10.41, 7.79], [10.67, 1.56, 3.85]], "P": [[1.26, 3.46, 2.16], [2.9, 7.77, 3.75], [8.51, 3.2, 8.64], [2.11, 4.92, 8.58]], "Si": [[3.47, 9.99, 1.81], [5.7, 11.35, 5.02], [6.6, 6.73, 8.89], [0.02, 7.64, 3.43], [3.38, 3.78, 4.16], [9.53, 9.44, 3.85], [10.41, 5.48, 4.92], [4.85, 5.55, 7.99], [9.06, 5.93, 7.42], [0.1, 9.73, 8.81], [8.85, 10.23, 1.02], [8.26, 8.52, 10.32], [3.0, 1.0, 5.06], [0.91, 4.07, 6.08], [10.94, 7.01, 9.59], [10.28, 2.6, 5.01], [1.39, 0.39, 2.29], [10.68, 1.31, 9.21], [11.03, 0.03, 4.25], [11.43, 11.56, 11.43], [5.01, 6.1, 4.97], [7.93, 1.07, 6.61], [6.8, 8.61, 4.49], [6.28, 10.47, 2.27], [9.07, 10.67, 8.37], [2.0, 7.54, 1.19], [1.12, 5.27, 11.26], [0.87, 0.11, 7.01]]}}, "density": {"method": "The volume that VASP's r²SCAN+rVV10 gave after the learned potential's quench.", "known_error": "It was 4% from the measured density (root mean square) in 45 oxide glasses and dense films.", "caution": "Some of these results are doubtful; see the notes after them.", "g_per_cm3": 2.02, "notes_on_the_results": {"caution": ["In this cell, 15% of the volume lies over 2.2 Å from any atom, where another cell of this glass has 4%. Such holes can put the density, the conductivity and the dielectric constants far under a dense film's."]}}, "thermal_conductivity": {"method": "Calculated by the harmonic theory of Allen and Feldman, in r²SCAN+rVV10 without spin, by our plane-wave PAW DFT code. That relaxed the cell's atoms again at its volume, to 0.003 eV/Å, and found its force constants by perturbation theory, at 500 eV and Γ. They were interpolated to 4×4×4 wavevectors, with the long-ranged forces of the Born charges. A mode's diffusivity sums its couplings to the others by the heat flux, and we gave that sum's delta function a Gaussian's standard deviation of 1.6 meV, which is four spacings of the lower half of the modes. The modes have Bose–Einstein statistics, and the structure is frozen at every temperature. Anharmonicity, the long free paths of sound waves, any electrons' heat and a film's interfaces are left out.", "known_error": "It usually reads low, and it failed its check on films. For about 55 bulk oxide glasses at room temperature, it gave a median 0.8 of the measured value, and 0.65 to 1.1 for eight in ten. About a quarter of those were measured as diffusivities, which we multiplied by our own heat capacities. For 19 oxide and nitride films the median was 0.8 too, but that range was 0.5 to 1.6, and it predicted the changes between one laboratory's films no better than assuming none. In–Zn and In–Ga–Zn oxides read 0.45 to 0.75, and no oxide of Hf or Zr could be checked. Other temperatures are nearly unchecked, and the cold values can be much lower still, as Si₃N₄'s was at 100 K.", "at_300_k_w_per_m_k": 0.711, "along_x_y_and_z_at_300_k_w_per_m_k": [0.723, 0.717, 0.693], "by_temperature_w_per_m_k": {"100 K": 0.345, "150 K": 0.483, "200 K": 0.582, "250 K": 0.655, "300 K": 0.711, "400 K": 0.79, "500 K": 0.84, "600 K": 0.873}}, "dielectric_response": {"method": "Perturbation theory in r²SCAN+rVV10 by our DFT code, on a shifted 2×2×2 mesh, with the ions' part from the harmonic modes at Γ. One soft mode can dominate that part in a cell.", "known_error": "These weren't themselves checked against measurements. In 356 oxide cells both constants were a median 2% above those of a method in VASP, whose static constant erred by about 25% against measured oxides. That one was 1.6 to 1.8 times too high for five of nine films with much La or Zr, and only 0.4 to 0.6 of the four highest measured constants, those of Nb₂O₅, SrTa₂O₆, LaLuO₃ and a bismuth borate.", "electronic_dielectric_constant": 2.01, "static_dielectric_constant": 3.56, "mean_born_charges_e": {"O": -1.53, "P": 3.32, "Si": 3.14}}, "run_times": ["r²SCAN+rVV10 relaxation, perturbation theory with a field and Allen–Feldman sums in our DFT code (98 atoms): 711 s on 16 vCPUs (AMD EPYC)."]}